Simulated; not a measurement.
{"formula": "CeFe(PO4)2", "space_group": "P-3", "property": "altermagnetism and spin splitting", "method": {"name": "r²SCAN+U (U = 1 eV on Ce and 2.5 eV on Fe)", "program": "dft", "known_error": "Its classing of a given order agreed with a second analysis for all 137 antiferromagnets in our tests, so it is as sure as the calculated order and structure."}, "notes": ["These values belong to the calculated collinear order, which may well not be the real one, and another order would have others.", "The remaining notes are on the crystal's structure and ground state.", "An order of f orbitals can distort a crystal far more here than it really does.", "In our tests on oxides, the gap in r²SCAN with a U missed measured ones by 0.5 eV on average, and was about as often too wide as too narrow.", "r²SCAN+U can choose the wrong magnetic order, or give one to a crystal that really has none."], "structure": {"cell": {"a": 4.97, "c": 6.841}, "sites": [["Ce", "1a", 0, 0, 0], ["Fe", "1b", 0, 0, 0.5], ["P", "2d", "1/3", "2/3", 0.2417], ["O", "2d", "1/3", "2/3", 0.0181], ["O", "6g", 0.0928, 0.3388, 0.3103]], "relaxed_in": "r²SCAN+U (U = 1 eV on Ce and 2.5 eV on Fe)", "starting_structure": "a calculated one from the Alexandria database"}, "values": {"is_altermagnet": false, "largest_spin_moment_within_a_sphere_μB": 4.08}, "ground_state": {"method": "r²SCAN+U", "program": "dft", "energy_above_hull_meV_per_atom": 42, "magnetic_order": "antiferromagnetic"}, "notes_on_the_results": {"notes": ["In the calculated order, Fe spins are opposed in 2/3 of the Fe–Fe pairs at 4.97 Å and in none at 6.84 Å. In the calculated order, Ce spins are opposed in 2/3 of the Ce–Ce pairs at 4.97 Å and in none at 6.84 Å. The real crystal's pattern can be another.", "It isn't an altermagnet, since a translation takes one spin's atoms to the other's, which makes the two spins' bands the same at every k-point. None of the orders that were searched is one.", "The remaining notes are on the crystal's structure and ground state.", "The crystal's relaxation began in space group P-3m1 with 12 atoms in the primitive cell, and didn't keep that symmetry."]}}